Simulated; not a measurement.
{"series": "recombinative desorption, as the site changes (reaction: H* + H* → H₂(g); crystal: Si; face: (001)-2×1; cover of the other sites: none; site's atoms: Si and Sn)", "what_changes": "the site", "about": "These values are gathered from the members' own records, and the series may have further members that aren't given here. A pair of members is compared in the methods that have both. The methods disagree on it if two put it in opposite orders, each by more than any stated margin, and it's otherwise too close to tell if one is within that margin. Signs are counted likewise. A percentage is null where the mean size is within the margin. Agreement between methods doesn't show that they're right.", "quantities": [{"quantity": "the barrier from the lowest earlier minimum on the surface to the saddle, in eV", "methods_and_checks": ["Plane-wave PAW DFT on slabs in the DFT code, with no zero-point terms. A learned potential proposed the structures, r²SCAN+rVV10 converged them, and any other method is a single point on those. This sort of step missed our check against measurements. Against 6 measured barriers to the desorption of H₂ from Si, Ge and diamond, and of HCl and HBr from Ge, with zero-point terms added and the lowest of our mechanisms for each, r²SCAN+rVV10 was off by 0.33 eV on average (15% of their mean size), and too high in 4. On the same structures the error was 0.34 eV (15%) in HSE06-D3(BJ), 0.43 eV (19%) in rev-vdW-DF2, 0.49 eV (21%) in RPBE. Of 8 differences over 0.3 eV between those cases, r²SCAN+rVV10 had the right sign in 8, and was off by 0.63 eV (39%) on average. Most of the references rest on desorption peaks with an assumed prefactor, and are uncertain by about 15%. The largest misses, on diamond, are each for one mechanism. RPBE has no dispersion term, so can put a state that dispersion binds, as it does a large adsorbed molecule, far too high. The methods' agreement is therefore also counted without it."], "members": [{"member": "at neighbouring atoms of two dimers in one row (Si–H and Sn–H)", "note": "Its own record lists a doubt.", "r²SCAN+rVV10": 1.54, "HSE06-D3(BJ)": 1.58, "rev-vdW-DF2": 1.15, "RPBE": 1.19}, {"member": "at the two atoms of one dimer (Si–H and Sn–H)", "note": "Its own record lists a doubt.", "r²SCAN+rVV10": 1.59, "HSE06-D3(BJ)": 1.59, "rev-vdW-DF2": 1.38, "RPBE": 1.39}], "agreement": {"margin": 0.03, "all methods but RPBE": {"on_each_member's_sign": {"agree": 2, "disagree": 0}, "on_each_pair's_order": {"agree": 0, "disagree": 0, "too_close_to_tell": 1}}, "all methods": {"on_each_member's_sign": {"agree": 2, "disagree": 0}, "on_each_pair's_order": {"agree": 0, "disagree": 0, "too_close_to_tell": 1}}, "HSE06-D3(BJ) against r²SCAN+rVV10": {"on_each_member's_sign": {"agree": 2, "disagree": 0}, "on_each_pair's_order": {"agree": 0, "disagree": 0, "too_close_to_tell": 1}, "mean_difference": 0.02, "mean_absolute_difference_as_percent_of_the_mean_size": 1.3, "mean_absolute_difference_in_changes_between_members_as_percent_of_their_mean_size": 80.0}, "rev-vdW-DF2 against r²SCAN+rVV10": {"on_each_member's_sign": {"agree": 2, "disagree": 0}, "on_each_pair's_order": {"agree": 1, "disagree": 0}, "mean_difference": -0.3, "mean_absolute_difference_as_percent_of_the_mean_size": 19.2, "mean_absolute_difference_in_changes_between_members_as_percent_of_their_mean_size": 360.0}, "RPBE against r²SCAN+rVV10": {"on_each_member's_sign": {"agree": 2, "disagree": 0}, "on_each_pair's_order": {"agree": 1, "disagree": 0}, "mean_difference": -0.275, "mean_absolute_difference_as_percent_of_the_mean_size": 17.6, "mean_absolute_difference_in_changes_between_members_as_percent_of_their_mean_size": 300.0}}}, {"quantity": "the largest rise on the whole way from the reactants to the products, any desorption included, in eV", "methods_and_checks": ["Plane-wave PAW DFT on slabs in the DFT code, with no zero-point terms. A learned potential proposed the structures, r²SCAN+rVV10 converged them, and any other method is a single point on those. This sort of step missed our check against measurements. Against 6 measured barriers to the desorption of H₂ from Si, Ge and diamond, and of HCl and HBr from Ge, with zero-point terms added and the lowest of our mechanisms for each, r²SCAN+rVV10 was off by 0.33 eV on average (15% of their mean size), and too high in 4. On the same structures the error was 0.34 eV (15%) in HSE06-D3(BJ), 0.43 eV (19%) in rev-vdW-DF2, 0.49 eV (21%) in RPBE. Of 8 differences over 0.3 eV between those cases, r²SCAN+rVV10 had the right sign in 8, and was off by 0.63 eV (39%) on average. Most of the references rest on desorption peaks with an assumed prefactor, and are uncertain by about 15%. The largest misses, on diamond, are each for one mechanism. RPBE has no dispersion term, so can put a state that dispersion binds, as it does a large adsorbed molecule, far too high. The methods' agreement is therefore also counted without it."], "members": [{"member": "at neighbouring atoms of two dimers in one row (Si–H and Sn–H)", "note": "Its own record lists a doubt.", "r²SCAN+rVV10": 1.54, "HSE06-D3(BJ)": 1.58, "rev-vdW-DF2": 1.15, "RPBE": 1.19}, {"member": "at the two atoms of one dimer (Si–H and Sn–H)", "note": "Its own record lists a doubt.", "r²SCAN+rVV10": 1.59, "HSE06-D3(BJ)": 1.59, "rev-vdW-DF2": 1.38, "RPBE": 1.39}], "agreement": {"margin": 0.03, "all methods but RPBE": {"on_each_member's_sign": {"agree": 2, "disagree": 0}, "on_each_pair's_order": {"agree": 0, "disagree": 0, "too_close_to_tell": 1}}, "all methods": {"on_each_member's_sign": {"agree": 2, "disagree": 0}, "on_each_pair's_order": {"agree": 0, "disagree": 0, "too_close_to_tell": 1}}, "HSE06-D3(BJ) against r²SCAN+rVV10": {"on_each_member's_sign": {"agree": 2, "disagree": 0}, "on_each_pair's_order": {"agree": 0, "disagree": 0, "too_close_to_tell": 1}, "mean_difference": 0.02, "mean_absolute_difference_as_percent_of_the_mean_size": 1.3, "mean_absolute_difference_in_changes_between_members_as_percent_of_their_mean_size": 80.0}, "rev-vdW-DF2 against r²SCAN+rVV10": {"on_each_member's_sign": {"agree": 2, "disagree": 0}, "on_each_pair's_order": {"agree": 1, "disagree": 0}, "mean_difference": -0.3, "mean_absolute_difference_as_percent_of_the_mean_size": 19.2, "mean_absolute_difference_in_changes_between_members_as_percent_of_their_mean_size": 360.0}, "RPBE against r²SCAN+rVV10": {"on_each_member's_sign": {"agree": 2, "disagree": 0}, "on_each_pair's_order": {"agree": 1, "disagree": 0}, "mean_difference": -0.275, "mean_absolute_difference_as_percent_of_the_mean_size": 17.6, "mean_absolute_difference_in_changes_between_members_as_percent_of_their_mean_size": 300.0}}}, {"quantity": "the reaction energy, in eV", "methods_and_checks": ["Plane-wave PAW DFT on slabs in the DFT code, with no zero-point terms. A learned potential proposed the structures, r²SCAN+rVV10 converged them, and any other method is a single point on those. This sort of step missed our check against measurements. Against 6 measured barriers to the desorption of H₂ from Si, Ge and diamond, and of HCl and HBr from Ge, with zero-point terms added and the lowest of our mechanisms for each, r²SCAN+rVV10 was off by 0.33 eV on average (15% of their mean size), and too high in 4. On the same structures the error was 0.34 eV (15%) in HSE06-D3(BJ), 0.43 eV (19%) in rev-vdW-DF2, 0.49 eV (21%) in RPBE. Of 8 differences over 0.3 eV between those cases, r²SCAN+rVV10 had the right sign in 8, and was off by 0.63 eV (39%) on average. Most of the references rest on desorption peaks with an assumed prefactor, and are uncertain by about 15%. The largest misses, on diamond, are each for one mechanism. RPBE has no dispersion term, so can put a state that dispersion binds, as it does a large adsorbed molecule, far too high. The methods' agreement is therefore also counted without it."], "members": [{"member": "at neighbouring atoms of two dimers in one row (Si–H and Sn–H)", "note": "Its own record lists a doubt.", "r²SCAN+rVV10": 1.09, "HSE06-D3(BJ)": 1.02, "rev-vdW-DF2": 0.59, "RPBE": 0.45}, {"member": "at the two atoms of one dimer (Si–H and Sn–H)", "note": "Its own record lists a doubt.", "r²SCAN+rVV10": 1.28, "HSE06-D3(BJ)": 1.25, "rev-vdW-DF2": 0.96, "RPBE": 0.82}], "agreement": {"margin": 0.03, "all methods but RPBE": {"on_each_member's_sign": {"agree": 2, "disagree": 0}, "on_each_pair's_order": {"agree": 1, "disagree": 0}}, "all methods": {"on_each_member's_sign": {"agree": 2, "disagree": 0}, "on_each_pair's_order": {"agree": 1, "disagree": 0}}, "HSE06-D3(BJ) against r²SCAN+rVV10": {"on_each_member's_sign": {"agree": 2, "disagree": 0}, "on_each_pair's_order": {"agree": 1, "disagree": 0}, "mean_difference": -0.05, "mean_absolute_difference_as_percent_of_the_mean_size": 4.2, "mean_absolute_difference_in_changes_between_members_as_percent_of_their_mean_size": 21.1}, "rev-vdW-DF2 against r²SCAN+rVV10": {"on_each_member's_sign": {"agree": 2, "disagree": 0}, "on_each_pair's_order": {"agree": 1, "disagree": 0}, "mean_difference": -0.41, "mean_absolute_difference_as_percent_of_the_mean_size": 34.6, "mean_absolute_difference_in_changes_between_members_as_percent_of_their_mean_size": 94.7}, "RPBE against r²SCAN+rVV10": {"on_each_member's_sign": {"agree": 2, "disagree": 0}, "on_each_pair's_order": {"agree": 1, "disagree": 0}, "mean_difference": -0.55, "mean_absolute_difference_as_percent_of_the_mean_size": 46.4, "mean_absolute_difference_in_changes_between_members_as_percent_of_their_mean_size": 94.7}}}]}